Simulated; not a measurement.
{"formula": "LuGa", "space_group": "Cmcm", "property": "magnetic moments under pressure", "method": {"name": "r²SCAN, from cells of slightly less and more volume with the shape and atoms relaxed, at 0 K", "program": "dft", "known_error": "In our tests of r²SCAN on three strongly magnetic metals, the net moment's fall with pressure was within 12% of the measured one in two of them, but three times too small in YFe₂, and in 29 crystals whose d ln m/d ln V was 1 or more, another meta-GGA found no magnetic order in half, and typically differed by a factor of two in the rest."}, "caution": "The crystal's structure or ground state is in some doubt; see the notes after the results.", "values": {"log_moment_slope_with_log_volume": -0.45, "hydrostatic_bulk_modulus_GPa": 79.0}, "structure": {"cell": {"a": 4.206, "b": 10.52, "c": 3.975}, "sites": [["Lu", "4c", 0, 0.1391, 0.25], ["Ga", "4c", 0, 0.4227, 0.25]], "relaxed_in": "r²SCAN", "starting_structure": "a calculated one from the Materials Project"}, "ground_state": {"method": "r²SCAN", "program": "dft", "energy_above_hull_meV_per_atom": 0, "magnetic_order": "ferromagnetic", "kind_of_order_is_decided_in_this_method": false}, "notes_on_the_results": {"notes": ["With 2% less and more volume (steps of 0.02 in ln V), and the shape and atoms relaxed, in the same magnetic order, the pressure changes by +1.64 and −1.51 GPa, which is a bulk modulus of 79.0 GPa. Each 1% of volume changes a by 0.37%, b by 0.30% and c by 0.33%.", "The integral of the spin density's size, which is 0.12 μB per atom, changes by +0.79% when squeezed and by −1.01% when stretched, so d ln m/d ln V is −0.45. The net moment changes by +0.002 and −0.002 μB per formula unit.", "The remaining notes are on the crystal's structure and ground state.", "The magnetic order is undecided, since the lowest states are too close to rank with confidence. DFT often gives a metal weak moments that the real one lacks, so this one's may not be real."]}, "run_times": {"this_property": ["r²SCAN relaxation in a fixed cell, 6 runs (4 atoms, 2,496 k-points, spin-polarised): from 31 s (1 step) to 71 s (4 steps) on 16 vCPUs (AMD EPYC), summing to 4.8 min."]}}